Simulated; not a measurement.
{"formula": "Ca2Fe2Co3C4", "space_group": "Fmmm", "property": "magnetic ground state among collinear orders", "method": {"name": "r²SCAN", "program": "dft", "known_error": "On metals of V to Ni other than oxides and halides in our tests, it told rightly whether a magnet has a net moment or is an antiferromagnet in 82 of 96, made strong magnets' net moments 14% too large on average, and gave moments to 13 of 22 that have no magnetic order. Its competing phases and elements may have used any of our builds. Put on one zero, their energies agreed within 0.13 meV per atom in nine of ten, but about one magnetic run in fifty ended in another state."}, "notes": ["The moments are spins alone, and a site's is that within a sphere whose radius is about 0.4 of its atom's shortest bond.", "A label such as Co1 counts that element's sites, in the structure's order.", "The polarisation is averaged over about 0.1 eV.", "Moments that are too large can reverse the polarisation's sign, as they do in iron.", "r²SCAN puts the magnetic metals Cr, Fe and Co too low in energy beside many of their compounds, so one that has been made can seem unstable, most of all where that element is among its competing phases.", "In our tests r²SCAN made most magnetic metals' net moments too large, a few by over half. A weak moment can be several times too large, and even a large one may not be real."], "caution": "Some of these results are doubtful; see the notes after them.", "values": {"magnetic_order": "ferrimagnetic", "kind_of_order_is_decided_in_this_method": true, "net_moment_μB_per_formula_unit": 0.77, "magnetisation_T": 0.078, "site_moments_μB": {"Fe": -0.3, "Co1": 0.72, "Co2": 0.44}, "spin_polarisation_at_fermi_level_percent": 24, "list_of_orders": [{"order": "the ground state's order (spins opposed in none of the Co2–Co2 pairs at 2.46 Å, all of the Co2–Fe pairs at 2.50 Å, none of the Co2–Co2 pairs at 4.99 Å, none of the Co1–Co1 pairs at 5.33 Å and none at 5.56 Å)", "energy_meV_per_magnetic_atom": 0}, {"order": "spins opposed in none of the Co2–Co2 pairs at 2.46 Å, all at 4.99 Å, none of the Co1–Co1 pairs at 5.33 Å and all at 5.56 Å (no moment on Fe)", "energy_meV_per_magnetic_atom": 7.3}, {"order": "spins opposed in all of the Co2–Co2 pairs at 2.46 Å and none at 4.99 Å (0.1 μB on Fe and 0.5 μB on only 2/3 of the Co)", "energy_meV_per_magnetic_atom": 29}]}, "structure": {"cell": {"a": 4.913, "b": 9.464, "c": 9.987}, "sites": [["Ca", "8i", 0, 0, 0.35], ["Fe", "8f", 0.25, 0.25, 0.25], ["Co", "4a", 0, 0, 0], ["Co", "8e", 0.25, 0.25, 0], ["C", "16m", 0, 0.1605, 0.1321]], "relaxed_in": "r²SCAN", "starting_structure": "a calculated one, made by putting other elements into a structure from the Materials Project or the Crystallography Open Database and relaxing it with the learned potential PET-OMat"}, "ground_state": {"method": "r²SCAN", "program": "dft", "energy_above_hull_meV_per_atom": 214}, "notes_on_the_results": {"notes": ["By their coarse meshes of k-points, the list's energies can be several meV off.", "This is the lowest state found from 26 collinear starts. The list's distances and energies, per Co, are from rougher runs with fewer k-points, on the structure relaxed from parallel spins. Some spins of a parallel start turned over by themselves, so there is no relaxed parallel state to compare with. The list leaves out further states, from +31 up."]}}